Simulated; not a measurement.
{"formula": "ZrTeSe", "space_group": "C2/m", "property": "Bader charges", "method": {"name": "r²SCAN+rVV10, with Bader's analysis of the density", "program": "our DFT code", "known_error": "In our tests on over 100 crystals, our DFT code's and VASP's mean charges of an element differed by 0.01 e in the median, and by about 0.3 e at most, in perchlorates, where our DFT code's match a calculation with all the electrons."}, "notes": ["A Bader charge is not an oxidation state: in a salt it's usually smaller, and in an alloy it also counts how the atoms share the space.", "Our own script averages the atoms' charges, and gives any maximum of the density on a bond between two like atoms of a non-metal or metalloid to those atoms.", "Electrons between the atoms, as in an electride, count as an atom's unless the density has a maximum there.", "The values leave out spin–orbit coupling."], "caution": "The crystal's structure or ground state is in some doubt; see the notes after the results.", "structure": {"cell": {"a": 14.505, "b": 3.894, "c": 6.737, "beta": 115.69}, "sites": [["Zr", "4i", 0.2497, 0, 0.259], ["Te", "4i", 0.1119, 0, 0.7909], ["Se", "4i", 0.3667, 0, 0.6963]], "relaxed_in": "r²SCAN+rVV10", "starting_structure": "a calculated one from the Alexandria database"}, "values": {"mean_charges_e": {"Zr": 1.9, "Te": -0.87, "Se": -1.03}, "mean_basin_volumes_Å3": {"Zr": 14.1, "Te": 39.5, "Se": 32.1}}, "ground_state": {"method": "r²SCAN+rVV10", "program": "our DFT code", "energy_above_hull_meV_per_atom": 3, "magnetic_order": "none"}, "notes_on_the_results": {"notes": ["The remaining notes are on the crystal's structure and ground state.", "The ground state's bands, in r²SCAN+rVV10, touch or overlap only slightly, and that functional can close a real gap.", "Spin–orbit coupling takes the ground state's density of states at the Fermi level from 0.04 to 0.07 per eV per atom."]}, "run_times": {"this_property": ["Our DFT code, r²SCAN+rVV10 single point with Bader charges (6 atoms, 512 k-points): 12 s on 16 vCPUs (AMD EPYC)."]}}